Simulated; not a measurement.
{"formula": "NiNb3Se6", "space_group": "P6_322", "property": "relaxed structure and formation energy", "method": {"name": "r²SCAN", "program": "dft", "known_error": "On magnetic metals in our tests, it missed measured formation enthalpies by 0.08 eV per atom and volumes by 2% on average. Its competing phases and elements may have used any of our builds. Put on one zero, their energies agreed within 0.13 meV per atom in nine of ten, but about one magnetic run in fifty ended in another state."}, "notes": ["A learned potential took the relaxation's first steps, and DFT finished it. No distortion of lower symmetry was looked for, except any that an order of spins or orbitals brings, so the crystal may be unstable against one.", "The hull is built from a list of measured and predicted phases of these elements, in the same method. Most of those were relaxed by a learned potential and then loosely by DFT, which in a few left the potential's cell as it was.", "In our tests the cohesive energies of 22 transition metals missed by 0.4 eV per atom on average, and a compound carries its elements' errors in proportion.", "The states at the Fermi level are averaged over about 0.1 eV.", "A label such as Nb1 counts that element's sites, in the structure's order.", "The formation energy is relative to ferromagnetic fcc Ni, bcc Nb and trigonal Se.", "Our list of phases has no other structure of this formula, so none was compared.", "Without a U, r²SCAN can turn an insulating sulfide or selenide with moments into a metal, as r²SCAN did GaV₄S₈ in our tests, though most such metals had no gap in HSE06 either.", "r²SCAN can give a metal moments that are too large, or that the real one lacks, and can choose the wrong order."], "values": {"formation_energy_eV_per_atom": -0.925, "energy_above_hull_meV_per_atom": 6, "cohesive_energy_eV_per_atom": 4.84, "band_gap_eV": 0.0, "states_at_fermi_level_per_eV_per_atom": 0.34, "unenhanced_sommerfeld_coefficient_mJ_per_K2_per_mol_of_atoms": 0.79, "density_g_per_cm3": 6.76, "volume_Å3_per_atom": 19.92, "magnetic_order": "antiferromagnetic", "kind_of_order_is_decided_in_this_method": true, "net_moment_μB_per_formula_unit": 0.0, "dimensions_of_bonding": 3, "is_polar": false, "nearest_neighbours_Å": {"Ni–Se": 2.52, "Nb–Se": 2.6}, "neighbours": {"Ni": "6 Se at 2.52 Å and 2 Nb at 3.15 Å [NiSe₆ octahedron]", "Nb1": "6 Se at 2.60 Å and 6 Nb at 3.49 Å [NbSe₆ trigonal prism]", "Nb2": "6 Se (3 at 2.60 and 3 at 2.63 Å), 1 Ni at 3.15 Å and 6 Nb at 3.49 Å [NbSe₆ trigonal prism]", "Se": "1 Ni at 2.52 Å and 3 Nb (2 at 2.60 and 1 at 2.63 Å)"}, "lowest_mixture_of_other_formulas": [{"formula": "NiNb4Se8", "space_group": "P6_3/mmc", "share_of_atoms": 0.975, "formation_energy_eV_per_atom": -0.954, "structure_is_from": "the Materials Project"}, {"formula": "Ni", "share_of_atoms": 0.025}], "energy_above_that_mixture_meV_per_atom": 6}, "structure": {"cell": {"a": 6.048, "c": 12.575}, "sites": [["Ni", "2c", "1/3", "2/3", 0.25], ["Nb", "2a", 0, 0, 0], ["Nb", "4f", "1/3", "2/3", 0.5007], ["Se", "12i", 0.0023, 0.3332, 0.8682]], "relaxed_in": "r²SCAN", "before_relaxation": {"source": "a calculated one from the Materials Project", "space_group": "P6_322", "cell": {"a": 6.065, "c": 12.594}, "sites": [["Ni", "2c", "1/3", "2/3", 0.25], ["Nb", "2a", 0, 0, 0], ["Nb", "4f", "1/3", "2/3", 0.501], ["Se", "12i", 0.0018, 0.3329, 0.868]]}}, "notes_on_the_results": {"notes": ["Through its 6 Se, Ni shares faces with 2 Nb, and corners with 12 Nb. Through its 6 Se, Nb1 shares edges with 6 Nb, and corners with 6 Ni. Through its 6 Se, Nb2 shares a face with 1 Ni, edges with 6 Nb, and corners with 3 Ni.", "The relaxed crystal is itself among the listed phases, one from the Materials Project, and the Materials Project or the COD lists a sample in its space group."]}, "run_times": {"relaxation_and_ground_state": ["r²SCAN single point, 3 runs (20 atoms): from 19 s (196 k-points, light settings) to 30 s (32 k-points, spin-polarised) on 4 vCPUs (AMD EPYC), summing to 70 s.", "r²SCAN single point, 14 runs (spin-polarised): from 12 s (20 atoms, 75 k-points, light settings) to 2.2 min (40 atoms, 96 k-points, light settings) on 16 vCPUs (AMD EPYC), summing to 12 min.", "r²SCAN relaxation (20 atoms, 108 k-points, spin-polarised, 6 steps): 50 s on 16 vCPUs (AMD EPYC).", "r²SCAN single point with band energies (20 atoms, 256 k-points, bands at 98 k-points, spin-polarised): 2.2 min on 16 vCPUs (AMD EPYC).", "Together these used 4.2 vCPU-hours."]}}